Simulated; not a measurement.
{"formula": "Nb3TeBr3Cl4", "space_group": "P3m1", "property": "relaxed structure and formation energy", "method": {"name": "r²SCAN+rVV10", "program": "dft", "known_error": "On layered crystals in our tests, it missed measured formation enthalpies by 0.08 eV per atom and volumes by 1.9% on average. Its competing phases and elements may have used any of our builds. Put on one zero, their energies agreed within 0.13 meV per atom in nine of ten, but about one magnetic run in fifty ended in another state."}, "notes": ["A learned potential took the relaxation's first steps, and DFT finished it. No distortion of lower symmetry was looked for, except any that an order of spins or orbitals brings, so the crystal may be unstable against one.", "The values with spin–orbit coupling rest on a further run, with no atom moved. All the others leave it out.", "The hull is built from a list of measured and predicted phases of these elements, in the same method. Most of those were relaxed by a learned potential and then loosely by DFT, which in a few left the potential's cell as it was.", "In our tests the cohesive energies of 22 transition metals missed by 0.4 eV per atom on average, and a compound carries its elements' errors in proportion.", "A label such as Cl1 counts that element's sites, in the structure's order.", "The formation energy is relative to bcc Nb, trigonal Te, solid Br₂ and Cl₂ molecules.", "Our list of phases has no other structure of this formula, so none was compared."], "caution": "Some of these results are doubtful; see the notes after them.", "values": {"formation_energy_eV_per_atom": -1.332, "energy_above_hull_meV_per_atom": 15, "cohesive_energy_eV_per_atom": 4.29, "band_gap_eV": 0.93, "gap_is_direct": true, "least_direct_gap_eV": 0.93, "density_g_per_cm3": 4.61, "volume_Å3_per_atom": 25.79, "magnetic_order": "none", "formation_energy_with_spin_orbit_eV_per_atom": -1.33, "band_gap_with_spin_orbit_eV": 0.92, "least_direct_gap_with_spin_orbit_eV": 0.92, "dimensions_of_bonding": 2, "is_polar": true, "nearest_neighbours_Å": {"Nb–Cl": 2.43, "Nb–Br": 2.66, "Nb–Te": 2.69}, "neighbours": {"Nb": "3 Cl (2 at 2.43 and 1 at 2.73 Å), 2 Br at 2.66 Å, 1 Te at 2.69 Å and 2 Nb at 2.90 Å [NbCl₃Br₂Te octahedron, uneven bonds, angles 79 to 109°]", "Te": "3 Nb at 2.69 Å", "Br": "2 Nb at 2.66 Å (102° apart)", "Cl1": "3 Nb at 2.73 Å", "Cl2": "2 Nb at 2.43 Å (73° apart)"}, "lowest_mixture_of_other_formulas": [{"formula": "Nb3TeCl7", "space_group": "P-3m1", "share_of_atoms": 0.571, "formation_energy_eV_per_atom": -1.546, "structure_is_from": "the Materials Project"}, {"formula": "Nb3TeBr7", "space_group": "P-3m1", "share_of_atoms": 0.429, "formation_energy_eV_per_atom": -1.082, "structure_is_by_analogy": true}], "energy_above_that_mixture_meV_per_atom": 15}, "structure": {"cell": {"a": 7.05, "c": 6.592}, "sites": [["Nb", "3d", 0.1373, 0.8627, 0], ["Te", "1a", 0, 0, 0.3191], ["Br", "3d", 0.5017, 0.4983, 0.2179], ["Cl", "1b", "1/3", "2/3", 0.8009], ["Cl", "3d", 0.8345, 0.1655, 0.7648]], "relaxed_in": "r²SCAN+rVV10", "before_relaxation": {"source": "a calculated one, made by putting other elements into a structure from the Materials Project or the Crystallography Open Database and relaxing it with the learned potential PET-OMat", "space_group": "P3m1", "cell": {"a": 7.157, "c": 7.459}, "sites": [["Nb", "3d", 0.1371, 0.8629, 0], ["Te", "1a", 0, 0, 0.285], ["Br", "3d", 0.5013, 0.4987, 0.1906], ["Cl", "1b", "1/3", "2/3", 0.8259], ["Cl", "3d", 0.8387, 0.1613, 0.7878]]}}, "notes_on_the_results": {"notes": ["Through its 1 Te, 2 Br and 3 Cl, Nb shares edges with 4 Nb.", "The strongest bonds, judged by their lengths, form layers, and the shortest contact between those is Te–Cl at 3.57 Å.", "No lower state came from starting with parallel or opposed spins.", "The band gap is direct, at M.", "At its size, the gap in r²SCAN+rVV10 is typically 20 to 40% too narrow, by our tests, and can be under half the real one."]}, "run_times": {"relaxation_and_ground_state": ["The learned potential PET-MAD, first guess at the structure, which DFT may not use (11 atoms): 14 s on 4 vCPUs (AMD EPYC).", "r²SCAN+rVV10 single point, 5 runs (11 atoms): from 9 s (48 k-points, light settings) to 19 s (48 k-points, spin-polarised, light settings) on 4 vCPUs, summing to 71 s.", "r²SCAN+rVV10 relaxation, 3 runs (11 atoms): from 5 s (162 k-points, 2 steps) to 12 s (4×4×4 k-mesh, 8 steps) on 16 vCPUs (AMD EPYC), summing to 23 s.", "r²SCAN+rVV10 single point with band energies (11 atoms, 5×5×5 k-mesh, bands at 75 k-points): 14 s on 16 vCPUs (Intel Xeon).", "r²SCAN+rVV10 single point with band energies (11 atoms, 5×5×5 k-mesh, bands at 18 k-points): 16 s on 4 vCPUs (AMD EPYC).", "r²SCAN+rVV10+SOC single point with band energies (11 atoms, 48 k-points, bands at 8 k-points): 9 s on 16 vCPUs (AMD EPYC).", "Together these used 19 vCPU-minutes."]}}